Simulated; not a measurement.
{"formula": "La2FePtO6", "space_group": "P-1", "property": "electric field gradients and quadrupole couplings", "method": {"name": "r²SCAN+U (U = 2.5 eV on Fe)", "program": "dft", "known_error": "In our tests on 74 crystals, none a known magnet or with a U, 83 quadrupole couplings lay typically 10% from the measured ones, but small ones can be far off, and in four salts with nearly degenerate d orbitals Fe's Mössbauer splittings were mostly 1.6 to 3 times too large."}, "notes": ["The gradients are for atoms at rest. Vzz is the tensor's principal value of largest size. A coupling is the size of eQVzz/h, for the isotope's tabulated quadrupole moment Q (Stone, IAEA, INDC(NDS)-0833, 2021). A site's number counts its element's sites in the structure's order.", "Spin–orbit coupling is left out, which can move the gradients at and beside Pt. In our tests it moved some heavy elements' by next to nothing, and Bi's in Bi₂Se₃ by over half.", "The gradients are those of the magnetic state, whose order, uneven filling of the orbitals or slight distortion can give a site a gradient or an asymmetry that the structure's symmetry forbids. Where it makes a site's atoms differ, the largest is given. An NQR line leaves out the hyperfine field of that order, which would split it.", "The remaining notes are on the crystal's structure and ground state.", "In our tests on oxides, the gap in r²SCAN with a U missed measured ones by 0.5 eV on average, and was about as often too wide as too narrow.", "r²SCAN+U can choose the wrong magnetic order, or give one to a crystal that really has none."], "caution": "The crystal's structure or ground state is in some doubt; see the notes after the results.", "structure": {"cell": {"a": 5.555, "b": 5.676, "c": 5.589, "alpha": 119.85, "beta": 118, "gamma": 91.24}, "sites": [["La", "2i", 0.246, 0.7603, 0.4983], ["Fe", "1a", 0, 0, 0], ["Pt", "1e", 0.5, 0.5, 0], ["O", "2i", 0.1872, 0.2073, 0.8951], ["O", "2i", 0.2464, 0.3513, 0.5144], ["O", "2i", 0.3238, 0.815, 0.1184]], "relaxed_in": "r²SCAN+U (U = 2.5 eV on Fe)", "starting_structure": "a calculated one from the Alexandria database"}, "values": {"sites": {"La": {"Vzz_1e21_V_per_m2": -13.9, "asymmetry": 0.77, "Vzz_axis": "at 13° to its shortest bond (to O)", "isotope": "139La", "quadrupole_coupling_size_MHz": 69.4, "highest_NQR_line_MHz": 13.9}, "Fe": {"Vzz_1e21_V_per_m2": 15.3, "asymmetry": 0.13}, "Pt": {"Vzz_1e21_V_per_m2": null}, "O1": {"Vzz_1e21_V_per_m2": 10.9, "asymmetry": 0.02, "isotope": "17O", "quadrupole_coupling_size_MHz": 6.73, "highest_NQR_line_MHz": 2.02}, "O2": {"Vzz_1e21_V_per_m2": 11.5, "asymmetry": 0.11, "isotope": "17O", "quadrupole_coupling_size_MHz": 7.13, "highest_NQR_line_MHz": 2.13}, "O3": {"Vzz_1e21_V_per_m2": 11.0, "asymmetry": 0.08, "isotope": "17O", "quadrupole_coupling_size_MHz": 6.81, "highest_NQR_line_MHz": 2.04}}}, "ground_state": {"method": "r²SCAN+U", "program": "dft", "energy_above_hull_meV_per_atom": 82, "magnetic_order": "antiferromagnetic"}, "notes_on_the_results": {"notes": ["In 10²¹ V/m², Vzz comes out as −2.43 (asymmetry 0.75) at Pt. That isn't given as a value, since it's what is left of large parts that cancel, on which our codes have disagreed.", "The remaining notes are on the crystal's structure and ground state.", "The electrons with a U may settle in several states, and this is the lowest that a search found in this cell."]}, "run_times": {"this_property": ["r²SCAN+U single point with electric field gradients (20 atoms, 196 k-points, spin-polarised): 1.7 min on 16 vCPUs (AMD EPYC)."]}}